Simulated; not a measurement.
{"formula": "La2O2(CO3)", "space_group": "Ama2", "property": "refractive index and optical absorption", "method": {"name": "r²SCAN by independent particles, moved to HSE06's gap, without excitons, local fields, phonons or spin–orbit coupling", "program": "dft", "known_error": "In our tests on 54 crystals with direct gaps over 1.2 eV, it missed the refractive index measured below the gap by 3% on average, while Abbe numbers were about a quarter too high, and absorption near the edge was often only half the measured."}, "notes": ["r²SCAN misplaces the f levels of La, so the transitions from or to them are unreliable.", "Coordinates of k are in the reciprocal axes of the conventional cell.", "The remaining notes are on the crystal's structure and ground state.", "The gap in r²SCAN is typically 20 to 30% too narrow, by our tests."], "values": {"refractive_index_at_long_wavelengths": 1.86, "electronic_permittivity": 3.46, "refractive_index_at_589_nm": 1.89, "refractive_index_at_589_nm_by_polarisation": {"along a": 1.92, "along b": 1.85, "along c": 1.9}, "birefringence_at_long_wavelengths": 0.062, "birefringence_at_589_nm": 0.064, "abbe_number": 45, "onset_of_direct_absorption_at_1_per_μm_eV": 5.92, "onset_above_band_gap_eV": 0.43, "onset_of_direct_absorption_at_10_per_μm_eV": 6.56, "direct_absorption_at_589_nm_per_μm": 0, "efficiency_of_an_ideal_solar_cell_0.5_μm_thick_by_direct_absorption_percent": 0.0}, "structure": {"cell": {"a": 16.006, "b": 7.002, "c": 4.115}, "sites": [["La", "8c", 0.0953, 0.1672, 0], ["C", "4b", 0.25, 0.0358, 0.3905], ["O", "4b", 0.25, 0.1223, 0.1177], ["O", "8c", 0.0568, 0.3325, 0.5013], ["O", "8c", 0.179, 0.4941, 0.0213]], "relaxed_in": "r²SCAN", "starting_structure": "a calculated one from the Materials Project"}, "ground_state": {"method": "r²SCAN", "program": "dft", "energy_above_hull_meV_per_atom": 23, "magnetic_order": "none"}, "notes_on_the_results": {"notes": ["Every transition is moved up by 1.12 eV, which makes the least direct gap 5.49 eV, as in HSE06. That is also its band gap.", "The transition across r²SCAN's least direct gap, at a point near k = (0, 0, 0.66), is weak: its Kane energy 2|p|²/m is 0.02 eV, as a mean over polarisations (0.07 along a, 0.00 along b and 0.00 along c). The first transition at that point whose mean Kane energy is 1 eV or more lies 1.26 eV higher.", "Direct absorption that is under 1 per μm, but can still matter in a thick piece, begins at the least direct gap of 5.49 eV.", "Some polarisation reaches 1 per μm at 5.63 eV, and at 6.06 eV all of them do, a spread of 0.43 eV. By axis, it is first reached at 5.63 eV along a, 6.06 eV along b and 5.98 eV along c.", "Up to 12 eV, the mean ε₂, smoothed by 0.1 eV, has peaks of 3.9 at 7.4 eV, 4.4 at 8.9 eV, 5.1 at 10.1 eV and 4.7 at 11.5 eV.", "The onsets share the error of HSE06's gap. In our tests on crystals other than halides to which it gave 4 to 6 eV, HSE06 missed 14 measured band gaps by 0.4 eV on average, nearly always too narrow, and 28 edges of absorption by as much, either way.", "The remaining notes are on the crystal's structure and ground state.", "The crystal lies 23 meV per atom above another structure of this formula, one from the Materials Project in space group C2/c."]}, "run_times": {"this_property": ["HSE06 single point with band energies (16 atoms, 30 k-points, bands at 6 k-points): 19 s on 16 vCPUs (AMD EPYC).", "r²SCAN single point with independent-particle optics (16 atoms, 96 k-points, 154 bands, k·p interpolation between the k-points): 91 s on 4 vCPUs (AMD EPYC).", "r²SCAN single point with independent-particle optics (16 atoms, 96 k-points, 1 k-point for the optics, 77 empty bands): 31 s on 4 vCPUs (AMD EPYC).", "Together these used 13 vCPU-minutes."]}}